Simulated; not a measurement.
{"formula": "Nb2MoO8", "space_group": "P1", "property": "doping limits", "method": {"name": "r²SCAN supercells of the charged native defects, at one k-point, relaxed in VASP, given their energies by single points in our DFT code, corrected for their size, and set against HSE06's band edges", "program": "VASP 6.6.1 for the supercells' structures, with our DFT code for their energies, our DFT code for the band edges and the permittivity, and pydefect 0.10.1 for the correction", "known_error": "Where two crystals' limits differed by 0.75 eV or more, the one with the lower value had reached the higher measured carrier density in 26 of 26 p-type pairs, mostly against three oxides, and 36 of 47 n-type ones, and in wide gaps the limits can be too hopeful by 0.7 eV or more. Those tests had VASP's energies for the supercells, and not our DFT code's. The cells weren't relaxed again in our DFT code, which would usually change the energies only slightly."}, "notes": ["The limits are from vacancies of Nb, Mo and O; interstitial Nb, Mo and O; the antisites O on Nb, O on Mo, Nb on O, Mo on O, Mo on Nb and Nb on Mo. Of the sites of O, only three were calculated. Net charges are in brackets, with any spin. With its electrons paired, each is taken at its usual charges, or, if it has none, at growing charges of both signs, up to one that is too great for it, and beyond 4 only as far as its ions' full charges lead. Unpaired electrons are tried where one of those states has a level for them. A listed state needn't be the defect's stable one anywhere in the gap, and at a high charge may include carriers that the host traps beside it. The supercell has 88 atoms, and its images lie 11.1 Å apart. There, at one mean-value k-point, away from Γ, VASP relaxed 121 defect structures with PBEsol, and then, with r²SCAN, each defect's best at each charge that it held. A relaxation stops, often at its first step in the second functional, once it is predicted to gain under 4 meV more in the first or 8 meV in the second, and that gain is counted. One that runs out of steps may have up to 50 meV left. The size correction (after Kumagai and Oba) uses a static permittivity of 11 to 36 by axis.", "A limit is the Fermi level at which the first of these native defects costs nothing, and says nothing of whether a dopant dissolves or is shallow.", "The remaining notes are on the crystal's structure and ground state.", "The gap in r²SCAN is typically 20 to 30% too narrow, by our tests."], "caution": "Some of these results are doubtful; see the notes after them.", "values": {"host_band_gap_eV": 3.29, "p_type_limit_above_valence_band_eV": null, "n_type_limit_below_conduction_band_eV": 0.59, "growth_for_these_limits": "the best for each doping"}, "structure": {"cell": {"a": 3.855, "b": 3.982, "c": 10.274, "alpha": 89.59, "beta": 79.19, "gamma": 89.85}, "sites": [["Nb", "1a", 0, 0, 0], ["Nb", "1a", 0.3686, 0.1323, 0.2625], ["Mo", "1a", 0.2764, 0.1532, 0.6317], ["O", "1a", 0.1059, 0.0658, 0.8135], ["O", "1a", 0.238, 0.5828, 0.6315], ["O", "1a", 0.2877, 0.0742, 0.4492], ["O", "1a", 0.3681, 0.5784, 0.2603], ["O", "1a", 0.4761, 0.0607, 0.0486], ["O", "1a", 0.7226, 0.0939, 0.6315], ["O", "1a", 0.8936, 0.072, 0.2135], ["O", "1a", 0.9983, 0.5542, 0.0014]], "relaxed_in": "r²SCAN", "starting_structure": "a calculated one from the Alexandria database"}, "ground_state": {"method": "r²SCAN", "program": "our DFT code", "energy_above_hull_meV_per_atom": 14, "magnetic_order": "none"}, "notes_on_the_results": {"notes": ["Aligned by the mean electrostatic potential, HSE06's valence-band top lies 0.69 eV below r²SCAN's, and its conduction-band bottom 0.30 eV above r²SCAN's, whose gap is 2.30 eV with the supercell's settings. HSE06 can make a gap this wide too narrow, and both limits too hopeful. In our tests the limits were up to 0.7 eV too hopeful in main-group oxides and nitrides, and the gaps fell shortest in salts, while those of titanates and a tantalate were about right. The chemical potentials are bounded by the crystal's competing phases, calculated in our DFT code with r²SCAN at 0 K, and by O₂ at 1000 K and 1 bar, with free energies from CODATA and the NIST-JANAF tables. Any lower form of its own formula is ignored. These energies put the crystal 14 meV per atom above its competing phases of other formulas, which is within the functional's error, so it is taken as level with them, which narrows the chemical potentials' range or fixes them.", "The formation energies and limits are from single points in our DFT code with r²SCAN, at the same k-point, on the structures that VASP relaxed in that functional. The elements' energies are our DFT code's too, as the chemical potentials are. The structures, the spins and the orbitals that decide which states count are VASP's. So are r²SCAN's own gap and band edges above.", "p-type limit: not settled, since a calculation gave no energy for interstitial Nb (5+), which might pin first. The structures that did settle put it at 2.17 eV or more, counted from the valence-band top into the gap. With the Fermi level at that value, Mo on Nb (+) costs nothing. This is with chemical potentials, counted from the elements at 0 K, of −7.40 eV for Nb, −4.98 eV for Mo and −1.10 eV for O, in equilibrium with O₂ gas at 1000 K and 1 bar, solid MoO₃ from the Materials Project and solid Nb₁₂MoO₃₃ (structure by analogy). The limit depends on how stable solid Nb₁₂MoO₃₃ really is, for which only a predicted structure was used.", "In that growth, with the Fermi level at the valence-band top, the formation energies, in the order in which the donors would pin it, are −2.17 eV for Mo on Nb (+), −3.84 eV for the O vacancy (2+), −7.90 eV for interstitial Mo (5+, spin 1/2), −10.67 eV for Nb on O (7+), −8.86 eV for Nb on O (6+, spin 1/2), an uncertain amount for Mo on O (7+, spin 1/2), an uncertain amount for Mo on O (8+), −7.30 eV for Mo on O (6+), −5.56 eV for Nb on O (5+), −4.87 eV for Mo on O (5+, spin 1/2), −3.30 eV for Nb on O (4+, spin 1/2), −2.55 eV for Mo on O (4+), 0.28 eV for Mo on O (3+, spin 1/2), 1.32 eV for Nb on O (3+), 3.09 eV for Mo on O (2+), 6.31 eV for O on Mo (2+, spin 1), 7.39 eV for O on Mo (+, spin 1/2) and 7.91 eV for Nb on O (+). The energy of interstitial Mo (6+) isn't given, since its structure may not be the lowest. Where an amount is called uncertain, the potentials at the distant atoms, on which its correction for the supercell's size is aligned, disagree among themselves. For O on Nb (+), a lower form of O on Mo (2+, spin 1) and a lower form of Mo on O (6+) there is only a rough estimate from PBEsol, by which each would pin the Fermi level later. Mo on Nb (+) has 4 O at 1.71 to 1.93 Å, where Nb had 4 O at 1.78 to 2.01 Å.", "n-type limit: 0.59 eV, counted from the conduction-band bottom into the gap. With the Fermi level there, Nb on Mo (−) costs nothing. This is with chemical potentials, counted from the elements at 0 K, of −7.10 eV for Nb, −4.62 eV for Mo and −1.22 eV for O, in equilibrium with solid MoO₃ from the Materials Project, solid Nb₁₂MoO₃₃ (structure by analogy) and solid Mo₉O₂₆ from the Materials Project. The limit depends on how stable solid Nb₁₂MoO₃₃ really is, for which only a predicted structure was used.", "In that growth, with the Fermi level at the conduction-band bottom, the formation energies, in the order in which the acceptors would pin it, are −0.59 eV for Nb on Mo (−), 0.46 eV for the Nb vacancy (5−), an uncertain amount for the Mo vacancy (6−), an uncertain amount for O on Nb (7−, spin 1), 1.97 eV for the Nb vacancy (4−, spin 1/2), 2.51 eV for the Mo vacancy (5−, spin 1/2), an uncertain amount for O on Mo (6−), 3.46 eV for O on Mo (5−, spin 1/2), 3.51 eV for O on Nb (5−), 3.11 eV for O on Nb (4−, spin 1/2), 4.77 eV for O on Mo (4−), 3.97 eV for O on Nb (3−), 5.02 eV for O on Mo (3−, spin 1/2), 1.88 eV for interstitial O (−, spin 1/2), 4.56 eV for O on Nb (2−, spin 1/2), 6.50 eV for O on Mo (2−), 6.79 eV for O on Nb (−) and 8.50 eV for O on Mo (−, spin 1/2). The energy of interstitial O (2−) isn't given, since its structure may not be the lowest. Where an amount is called uncertain, the potentials at the distant atoms, on which its correction for the supercell's size is aligned, disagree among themselves. Where a defect costs more at a greater charge, by these energies it never takes that charge with the Fermi level in the gap. Nb on Mo (−) has 5 O at 1.81 to 2.20 Å, where Mo had 5 O at 1.72 to 2.15 Å.", "O on Nb (3+), O on Nb (2+), O on Mo (4+) and O on Mo (3+) are left out, since each doesn't hold that charge here, and takes electrons from the valence band or from distant atoms. Nb on O (2+), O on Nb (6−), O on Mo (8−), O on Mo (7−), Nb on O (−), Mo on O (2−) and Mo on O (−) are left out, since each doesn't hold that charge here, and gives electrons to the conduction band or to distant atoms. Whether a defect holds a charge was tested only in PBEsol or r²SCAN, so a state that is left out might be held with the Fermi level between r²SCAN's band edge and HSE06's. One of the runs for each of O on Nb (3+), Nb on O (5+) and Mo on O (4+) gave no usable energy, so a cheaper form may have been missed."]}, "run_times": {"this_property": ["Our DFT code, r²SCAN single point (11 atoms, 60 k-points): 9 s on 4 vCPUs (AMD EPYC).", "Our DFT code, HSE06 single point with band energies (11 atoms, 60 k-points, bands at 4 k-points): 82 s on 16 vCPUs (AMD EPYC).", "Our DFT code, r²SCAN single point with band energies (11 atoms, 128 k-points, bands at 4 k-points): 18 s on 4 vCPUs (AMD EPYC).", "Our DFT code, r²SCAN DFPT Γ-point phonons, permittivity and Born charges with their ground state (11 atoms, 112 k-points, further k-points of its own for the field's response): 43 s on 16 vCPUs (AMD EPYC).", "pydefect, finite-size charge corrections, 159 runs: 2 to 4 s each on 4 vCPUs, summing to 7.3 min.", "Our DFT code, r²SCAN single point, 39 runs (1 k-point): from 21 s (87 atoms, charged cell) to 6.0 min (88 atoms, spin-polarised, charged cell) on 4 vCPUs (Intel Xeon), summing to 43 min.", "Its runs, timed or not, include those on the perfect crystal, and any on an element, but not those behind its hull of competing phases."]}}